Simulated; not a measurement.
{"formula": "VS2", "space_group": "P-3m1", "property": "dilute substitutional solute", "of": {"solute": "Ni"}, "method": {"name": "r²SCAN+rVV10 supercell, relaxed in a fixed cell and corrected for its strain", "program": "dft", "known_error": "In pure non-magnetic metals, plain r²SCAN missed 22 measured heats of solution by 0.13 eV on average and up to 0.5, 32 changes of volume by 0.6 Å³ and up to 3.8, with transition metals' the worst, and 18 bindings with a vacancy by 0.07 eV and up to 0.2, and all three heats at saturation were 0.3 to 0.7 eV too high; no compound was checked; no magnet was checked in this functional."}, "notes": ["One atom of Ni took the place of one of V or S in a ferromagnetic supercell of 54 atoms that repeats every 9.8 Å, and the atoms were relaxed in the fixed cell. Each of two unlike sites was calculated.", "The remaining notes are on the crystal's structure and ground state.", "A real form can lie above another if it is made at high pressure or temperature. DFT can also misrank two forms, as r²SCAN puts rutile above anatase, and hcp Co above bcc.", "r²SCAN+rVV10 can give a metal moments that are too large, or that the real one lacks, and can choose the wrong order."], "caution": "Some of these results are doubtful; see the notes after them.", "structure": {"cell": {"a": 3.257, "c": 5.747}, "sites": [["V", "1a", 0, 0, 0], ["S", "2d", "1/3", "2/3", 0.2472]], "relaxed_in": "r²SCAN+rVV10", "starting_structure": "a calculated one from the Materials Project"}, "values": {"replaces": "V", "heat_of_solution_from_its_element_eV": -0.72, "chemical_potential_of_the_replaced_atom_for_that_heat_from_its_element_eV": -3.08, "heat_of_solution_at_saturation_eV": 0.54, "change_of_volume_Å3_per_solute_atom": 0.2, "solute_moment_μB": 0.3}, "ground_state": {"method": "r²SCAN+rVV10", "program": "dft", "energy_above_hull_meV_per_atom": 27, "magnetic_order": "ferromagnetic", "kind_of_order_is_decided_in_this_method": false}, "notes_on_the_results": {"notes": ["Its heat of solution on V is −0.72 eV, counted from ferromagnetic fcc Ni (space group Fm-3m), so dissolving it gives off heat. By these energies the host lies above a mixture of other phases, and so can't grow in equilibrium. The conditions that those would set stand in for its growth, with a chemical potential, counted from the element at 0 K, of −3.08 eV for V. The heat would be 1.12 eV on S. At saturation the heat on V is 0.54 eV, with chemical potentials, counted from the elements at 0 K, of −1.26 eV for Ni and −3.08 eV for V, in equilibrium with solid VS₄ from the Materials Project, solid V₅S₈ from the Materials Project and solid NiS₂ from the Materials Project. The higher the heat at saturation, the less dissolves. The host lies 27 meV per atom above its competing phases of other formulas, and is taken as level with them for the chemical potentials, which is a convention: setting them by the host and some of those phases could move a heat by many times that much.", "With the Ni on V, relaxing moves the nearest atoms: 6 S by 0.09 Å inwards. The Ni stays on the site, and as nearest neighbours has 6 S at 2.27 Å. By the cell's stress and the host's bulk modulus, each atom of Ni would hardly change the crystal's volume, by 0.2 Å³. The Ni has a moment of 0.31 μB, along the host's. It changes the crystal's net moment by −0.85 μB.", "On S the Ni would change the volume by +20.8 Å³, ends 3.27 Å off the site, has a moment of 0.31 μB against the host's, and has 4 S at 2.09 to 2.23 Å and 3 V at 2.43 Å.", "No site between the atoms was calculated. Each cell was relaxed again after the Ni had been pushed 0.3 Å off its place, so that no symmetry could hold it. That lowered the cell's energy by 0.05 eV for the lone Ni on S, and the results above are for that form. A lower form may still have been missed. Zero-point motion and the entropy of vibrations are left out.", "Only the neutral solute was calculated. The host's bands only touch or overlap slightly, so the real crystal may have a gap, and a charged solute may then cost less.", "The remaining notes are on the crystal's structure and ground state.", "Another structure of this formula, one from the Materials Project in space group P6_3/mmc, lies 13 meV per atom below the crystal.", "The magnetic order is undecided, since the lowest states are too close to rank with confidence.", "The V ions lie on a symmetry axis and, by a rough count from the net moment, may have their d level partly filled, and no run started from a Jahn–Teller distortion that alternates from ion to ion. So r²SCAN+rVV10 could have missed a gap that needs such a distortion, or an order of the orbitals or charges.", "The ground state's bands, in r²SCAN+rVV10, touch or overlap only slightly, and that functional can close a real gap."]}, "run_times": {"this_property": ["Choice of a supercell: 4 s on 16 vCPUs (AMD EPYC).", "r²SCAN+rVV10 single point (3 atoms, 2,592 k-points, spin-polarised): 26 s on 16 vCPUs (AMD EPYC).", "r²SCAN+rVV10 single point, 13 runs (spin-polarised): from 21 s (54 atoms, 18 k-points) to 5.3 min (54 atoms, 144 k-points) on 16 vCPUs (AMD EPYC), summing to 21 min.", "r²SCAN+rVV10 relaxation in a fixed cell, 7 runs (54 atoms, 18 k-points, spin-polarised): from 31 s (4 steps) to 5.8 min (33 steps) on 16 vCPUs (AMD EPYC), summing to 14 min.", "Together these used 9.4 vCPU-hours.", "Its runs, timed or not, include those on the perfect crystal, but not any shared ones behind its elements' energies and its competing phases."]}}